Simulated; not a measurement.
{"formula": "HBr", "space_group": "Cmc2_1", "property": "orbital make-up of the electronic states", "method": {"name": "r²SCAN+rVV10, with Löwdin's projections of the states", "program": "our DFT code", "known_error": "In our tests on 61 crystals, our DFT code and VASP agreed within 0.05 eV on a centre and 1 point on a share nine times in ten, but another choice of orbitals often changes a share by 10 to 60% of itself, and typically moves a centre by 0.1 eV, or by 0.3 for an early metal's d and 0.7 for a metal's p."}, "notes": ["Our DFT code projects the states on free atoms' orbitals, made orthogonal by Löwdin's method, and our own script averages over energy, so counts and shares are approximate.", "A shell's centre is the mean energy of the middle 80% of its filled states, over all its element's atoms, and its marks are the means around their 10% and 90% points. Its count includes its share of the bonds, so a formally empty shell has one too.", "Energies are from the valence-band top, and states are counted down to −12 eV, or −17 for Br 4p. A shell may have gaps between its marks, so its centre is a mean and needn't be a level. Weight in a distant band can pull a mark far out, and the centre too.", "The shares of the highest filled and the lowest empty state are means over any states that are degenerate with them. Those within 0.3 eV can differ, since a flatter band nearby can outweigh that state.", "The rest of the states lies in shells that aren't named, such as most elements' outer s, or in no orbital, as between the atoms.", "These states are calculated without spin–orbit coupling, which would split Br 4p.", "The remaining notes are on the crystal's structure and ground state.", "In a crystal of molecules, the gap in r²SCAN+rVV10 was typically 35 to 45% narrower than by G₀W₀ in our tests."], "structure": {"cell": {"a": 6.11, "b": 5.225, "c": 5.385}, "sites": [["H", "4a", 0, 0.0599, 0], ["Br", "4a", 0, 0.2573, 0.1896]], "relaxed_in": "r²SCAN+rVV10", "starting_structure": "a measured one, of the deuterated compound, from the Crystallography Open Database"}, "values": {"filled_shells": {"H 1s": {"electrons_per_atom": 0.6, "centre_eV": -4.7, "lower_mark_eV": -4.9, "upper_mark_eV": -4.1}, "Br 4p": {"electrons_per_atom": 5.2, "centre_eV": -1.68, "lower_mark_eV": -4.8, "upper_mark_eV": -0.5}}, "shares_within_0.3_eV_of_the_valence_band_top_percent": {"Br 4p": 100}, "shares_within_0.3_eV_of_the_conduction_band_bottom_percent": {"H 1s": 49, "Br 4p": 29, "the rest": 22}, "shares_of_the_highest_filled_state_percent": {"Br 4p": 100}, "shares_of_the_lowest_empty_state_percent": {"H 1s": 57, "Br 4p": 18, "the rest": 25}}, "ground_state": {"method": "r²SCAN+rVV10", "program": "our DFT code", "energy_above_hull_meV_per_atom": 0, "magnetic_order": "none"}, "notes_on_the_results": {"notes": ["The remaining notes are on the crystal's structure and ground state.", "Its volume ends 8% smaller than in the measured structure from which it began. The calculation leaves out thermal and zero-point expansion."]}, "run_times": {"this_property": ["Our DFT code, r²SCAN+rVV10 single point with density of states (4 atoms, 245 k-points, 2,156-point k-mesh for the density of states): 18 s on 4 vCPUs (AMD EPYC)."]}}